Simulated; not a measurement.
{"material": "amorphous Bi₅₈Pb₂₁Te₂₁ oxide", "family": "optical oxide films and glasses", "design": {"base": "Bi", "second": "Te", "second_percent": 21, "third": "Pb", "third_percent": 21, "fourth": null, "fourth_percent": 0}, "nominal_atomic_percent": {"Bi": 23.2, "O": 60.0, "Pb": 8.4, "Te": 8.4}, "method": "One cell of this glass, which learned potentials quenched from the melt and DFT then relaxed. One cell's values scatter about the glass's. Springs kept the hot anions from pairing. So fast a quench leaves more disorder than a real glass has, and the composition may really crystallise or unmix. VASP then calculated the cells in r²SCAN+rVV10 at one k-point, without spin. A cell counts as relaxed if no force is over 0.15 eV/Å. A learned potential proposes how the ions follow a strain or a field, and directions in which it slides are pinned. That can leave one cell's modulus a fifth too high. The moduli are Voigt's averages, an upper bound. Neighbours are counted within 1.32 times the cation's usual distance to its three nearest anions, and their means are over the cations. The mean bond length averages each kind of bond's median. The formation energy is from the elements' crystals and molecules, whose runs had their own cutoff and k-meshes, with no correction. The electrons' responses are plain r²SCAN's. ε∞ and the Born charges are from our DFT code, by perturbation theory on a 3×3×3 mesh, and the ions' part of κ from its r²SCAN+rVV10 forces at one k-point. For the charges and the ions' part, our DFT code first relaxed each cell's atoms and volume again, in r²SCAN+rVV10. ε∞, the other values and any relaxed structure shown are of the cells as VASP had relaxed them. The spectrum is VASP's, of independent electrons on a 2×2×2 mesh, with the empty bands raised by HSE06's shift. Tauc's line is fitted where α is 30,000 to 200,000 per cm, and no gap is given where it ends well below the cells' lowest transitions. The index is at 633 nm, from our DFT code's ε∞, with that spectrum's dispersion.", "check_against_measurements": {"summary": "Against measurements on dense films and bulk glasses of oxides and oxynitrides, this method's mean error, and its root-mean-square error in a change, were: density 1% low and 5% (45 cases); Young's modulus 18% low and 21% (29 cases); index 1% high and 3% (34 cases); dielectric constant κ 3% low and 37% (76 cases); Tauc gap 13% low and 23% (31 cases, and 1 with no value). Over amorphous materials of all sorts, they were 1% high and 2% for 50 bond lengths, and 1% high and 13% for 53 coordination numbers. No formation energy or thermal conductivity was compared. Those cases had ε∞, the Born charges and the forces from VASP, so the index and κ with our DFT code's haven't been compared with measurements.", "properties": {"density": {"bar": "met", "least_change_taken_as_resolved": "12%"}, "Young's modulus": {"bar": "missed, with an error in a change of 21% (23% among films), against a bar of 11% and 64% for predicting no change", "least_change_taken_as_resolved": "26%"}, "refractive index": {"bar": "missed, with an error in a change of 4.1% among films, against a bar of 3.5% and 19% for predicting no change", "least_change_taken_as_resolved": "7%"}, "dielectric constant κ": {"bar": "missed, with an error in a change of 37% (45% among films), against a bar of 15% and 90% for predicting no change", "least_change_taken_as_resolved": "57%"}, "Tauc gap": {"bar": "missed, with an error in a change of 23%, against a bar of 9% and 39% for predicting no change", "least_change_taken_as_resolved": "26%"}, "mean bond length": {"bar": "missed, with an error in a change of 2.7% among films, against a bar of 2% and 22% for predicting no change", "least_change_taken_as_resolved": "4%"}, "mean coordination number": {"bar": "missed, with an error in a change of 13% (15% among films), against a bar of 10% and 69% for predicting no change", "least_change_taken_as_resolved": "17%"}}}, "atoms_in_the_cell": {"Bi": 24, "O": 62, "Pb": 8, "Te": 9}, "density_g_per_cm3": 7.818, "youngs_modulus_gpa": null, "mean_coordination": 4.756, "mean_bond_length_angstrom": 2.239, "formation_energy_ev_per_atom": -1.253, "static_dielectric_constant": 23.9, "refractive_index": 2.328, "tauc_gap_ev": 3.209, "bulk_modulus_gpa": null, "shear_modulus_gpa": null, "electronic_dielectric_constant": 5.02, "hse06_gap_between_levels_at_gamma_ev": 3.297, "failures": [], "structure_from_the_learned_potential": {"cubic_cell_side_angstrom": 12.546, "positions_angstrom": {"Bi": [[10.505, 5.499, 3.14], [3.63, 1.78, 0.146], [7.229, 6.04, 3.616], [1.017, 1.843, 3.729], [12.337, 11.094, 8.731], [0.915, 2.738, 10.078], [11.543, 3.583, 6.456], [8.923, 10.527, 2.947], [9.847, 2.182, 1.757], [12.443, 10.939, 2.846], [6.604, 0.523, 2.26], [4.049, 9.234, 8.084], [2.079, 5.288, 5.181], [1.378, 9.593, 6.04], [10.662, 4.287, 11.448], [0.853, 4.093, 1.241], [4.263, 8.402, 4.031], [4.592, 11.531, 10.862], [10.797, 12.196, 5.711], [10.394, 1.242, 9.032], [0.7, 7.445, 2.615], [4.581, 3.488, 3.872], [11.08, 7.448, 7.338], [8.237, 2.727, 4.755]], "O": [[2.678, 11.452, 5.579], [6.198, 8.951, 7.25], [5.881, 0.474, 12.126], [8.614, 8.55, 1.398], [6.996, 7.671, 9.466], [2.44, 7.014, 4.041], [6.289, 7.302, 5.004], [11.937, 9.291, 7.451], [3.316, 9.615, 11.078], [7.485, 11.35, 6.517], [0.433, 11.343, 0.634], [1.472, 6.122, 1.174], [1.886, 12.44, 2.81], [8.595, 0.12, 3.093], [7.115, 2.783, 11.041], [5.739, 10.168, 4.598], [5.561, 5.129, 2.815], [5.751, 5.233, 10.774], [3.958, 2.291, 10.712], [8.596, 9.244, 11.416], [3.997, 8.244, 1.08], [10.737, 10.452, 4.473], [7.841, 1.728, 0.934], [8.485, 3.566, 2.805], [10.815, 4.269, 1.461], [0.495, 2.216, 5.804], [11.214, 7.187, 1.857], [9.586, 8.093, 8.779], [0.193, 4.234, 11.729], [11.226, 11.942, 10.883], [2.437, 4.019, 3.422], [4.809, 11.202, 8.472], [2.696, 3.658, 0.348], [10.134, 2.405, 12.149], [5.158, 2.59, 1.419], [1.03, 6.971, 7.002], [11.962, 0.263, 3.765], [6.841, 0.509, 9.486], [8.481, 5.58, 8.084], [6.296, 10.351, 11.037], [2.842, 1.329, 4.738], [6.453, 1.838, 3.996], [1.34, 4.506, 8.424], [7.272, 4.583, 5.155], [3.502, 8.731, 6.031], [10.443, 11.77, 8.056], [4.169, 6.44, 8.623], [3.135, 6.168, 11.187], [2.038, 10.093, 7.92], [10.274, 2.053, 7.043], [12.53, 1.014, 8.831], [10.595, 10.683, 1.684], [4.101, 11.117, 0.606], [12.537, 5.804, 3.764], [0.752, 1.284, 11.838], [7.592, 10.985, 1.046], [11.374, 3.244, 9.7], [4.192, 4.941, 5.532], [10.673, 3.621, 4.55], [11.895, 6.492, 9.077], [2.952, 10.061, 3.35], [0.218, 11.737, 6.566]], "Pb": [[5.451, 3.319, 9.552], [1.967, 0.736, 6.916], [5.937, 5.887, 6.857], [7.814, 9.975, 9.31], [6.836, 3.863, 0.7], [10.572, 8.765, 0.252], [3.735, 5.833, 0.811], [5.943, 0.188, 7.404]], "Te": [[1.27, 6.332, 8.796], [7.12, 9.63, 5.765], [2.937, 9.645, 0.413], [11.887, 0.158, 12.451], [4.723, 6.8, 10.394], [7.209, 9.33, 0.182], [8.56, 6.656, 9.577], [3.381, 11.914, 3.869], [7.499, 0.928, 11.264]]}}, "structure_relaxed_by_dft": {"cubic_cell_side_angstrom": 12.324, "positions_angstrom": {"Bi": [[10.288, 5.19, 3.032], [3.469, 1.635, 0.256], [6.969, 5.816, 3.032], [0.757, 1.994, 3.898], [12.072, 10.973, 9.034], [1.028, 2.844, 10.023], [11.139, 3.574, 6.485], [8.807, 10.536, 2.847], [9.599, 1.928, 1.154], [12.14, 10.81, 3.478], [6.31, 0.468, 1.968], [4.244, 9.812, 7.667], [2.024, 5.17, 5.404], [1.148, 9.339, 6.343], [10.713, 4.772, 11.396], [1.026, 4.091, 1.334], [4.177, 8.254, 4.085], [4.138, 10.756, 10.917], [10.278, 11.985, 6.216], [10.179, 1.421, 9.418], [0.648, 7.315, 2.816], [4.401, 3.439, 3.681], [10.925, 7.203, 7.508], [8.078, 2.37, 4.294]], "O": [[1.863, 11.349, 5.188], [6.165, 8.868, 6.843], [5.37, 0.198, 11.73], [8.577, 8.507, 1.597], [6.872, 7.471, 9.116], [2.307, 6.973, 4.293], [6.537, 7.12, 4.606], [11.625, 9.12, 7.763], [3.235, 8.826, 11.574], [7.643, 11.14, 6.134], [1.283, 11.407, 11.432], [1.693, 6.159, 1.37], [1.847, 0.081, 2.626], [8.462, 0.462, 2.811], [6.492, 2.329, 10.322], [5.962, 9.948, 4.172], [4.946, 5.352, 2.645], [6.347, 5.081, 9.426], [3.364, 2.032, 10.516], [8.435, 8.758, 11.324], [3.966, 8.074, 1.742], [10.478, 10.204, 4.672], [7.608, 1.38, 0.385], [8.363, 3.261, 2.362], [10.868, 4.05, 1.347], [0.58, 2.5, 5.989], [11.092, 6.864, 1.696], [9.401, 7.702, 8.894], [0.54, 4.49, 11.549], [10.865, 0.156, 11.387], [2.222, 3.97, 3.613], [4.36, 11.632, 6.571], [3.032, 3.676, 0.738], [9.237, 3.184, 11.726], [5.287, 2.334, 1.279], [1.208, 7.109, 7.255], [11.592, 0.371, 4.23], [5.95, 12.215, 9.037], [8.554, 5.48, 7.561], [6.119, 9.905, 10.976], [2.743, 1.393, 4.719], [6.142, 1.539, 3.94], [1.534, 4.588, 8.346], [6.922, 4.303, 4.52], [3.34, 8.892, 6.052], [10.033, 11.599, 8.492], [4.151, 6.811, 8.241], [3.906, 4.908, 10.261], [2.008, 10.256, 8.037], [10.123, 1.881, 7.162], [12.264, 0.992, 9.115], [10.668, 10.592, 1.816], [3.931, 10.844, 0.78], [12.215, 5.649, 3.897], [0.76, 1.826, 12.143], [7.551, 10.802, 0.886], [11.186, 3.431, 9.741], [4.147, 4.686, 5.494], [10.539, 3.398, 4.447], [11.895, 6.394, 9.266], [2.916, 9.907, 3.223], [12.29, 11.551, 6.916]], "Pb": [[4.612, 3.105, 9.067], [1.942, 0.574, 6.974], [6.048, 5.714, 6.412], [7.91, 9.597, 9.188], [6.894, 3.537, 12.283], [10.495, 8.617, 0.355], [3.883, 5.889, 0.639], [6.167, 0.474, 6.728]], "Te": [[1.487, 6.337, 8.968], [7.246, 9.394, 5.417], [2.773, 9.363, 1.052], [0.093, 0.059, 0.133], [4.998, 6.44, 9.854], [7.085, 9.065, 0.29], [8.213, 6.118, 9.266], [3.16, 11.876, 3.902], [6.864, 0.483, 10.607]]}}, "notes_on_the_results": {"why_null": "Values of youngs_modulus_gpa, bulk_modulus_gpa and shear_modulus_gpa that aren't known to be sound are left out."}, "run_times": ["r²SCAN response to a field in our DFT code, 8 runs (102 to 105 atoms): 45 to 51 s each on one H100.", "r²SCAN+rVV10 relaxation in our DFT code, 4 runs (102 to 105 atoms): 137 to 541 s each on 8 vCPUs (AMD EPYC, Intel Xeon).", "r²SCAN+rVV10 force constants in our DFT code, along moves proposed by the learned potential PET-MAD-S 1.6, 4 runs (102 to 105 atoms): 169 to 464 s each on 8 vCPUs (AMD EPYC, Intel Xeon)."]}